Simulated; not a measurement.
{"material": "amorphous Sb₂₁Si₁₅Te₆₄", "nominal_atomic_percent": {"Sb": 21.0, "Si": 15.0, "Te": 64.0}, "how_its_cells_were_made": "A learned potential (a NEP) cooled 6 melts of about 100 atoms (starting temperature 1200 K) at 0.7 K/ps, under 0.3 GPa, and another, PET-MAD, annealed them. VASP, in r²SCAN+rVV10 without spin, then relaxed each glass's atoms and volume at 0 K. The melts were cooled under a load, which was chosen to bring six trial glasses near their measured densities. So fast a quench leaves more disorder than a real glass has, and the composition may really crystallise or unmix.", "cell": "Number 2 of 6. One cell's values scatter about the glass's.", "atoms_in_the_cell": {"Sb": 22, "Si": 15, "Te": 66}, "structure": {"method": "A learned potential's quench, last relaxed in r²SCAN+rVV10 by our DFT code.", "cubic_cell_side_angstrom": 15.425, "positions_angstrom": {"Sb": [[0.74, 3.07, 12.33], [1.26, 3.37, 2.57], [0.85, 6.62, 9.2], [6.59, 14.18, 4.37], [0.19, 9.43, 5.57], [14.78, 11.27, 1.75], [5.07, 1.33, 11.0], [13.07, 7.71, 11.83], [1.16, 7.38, 1.36], [8.71, 15.3, 10.33], [12.09, 1.63, 12.51], [9.69, 5.29, 13.49], [4.43, 5.2, 11.64], [13.29, 3.49, 0.51], [13.01, 15.1, 1.75], [5.91, 12.79, 10.97], [4.67, 4.55, 0.65], [13.54, 12.82, 5.47], [8.18, 7.01, 10.3], [7.73, 9.44, 7.02], [3.81, 12.23, 1.65], [2.52, 3.77, 6.36]], "Si": [[9.64, 12.69, 7.76], [4.77, 8.94, 12.02], [9.66, 6.85, 6.56], [10.78, 8.79, 14.41], [10.77, 4.28, 3.93], [2.37, 13.57, 9.84], [10.84, 12.35, 0.85], [2.0, 10.21, 14.48], [14.42, 14.62, 10.43], [0.58, 2.78, 9.71], [15.3, 0.69, 8.83], [12.19, 14.2, 9.84], [7.82, 4.82, 2.42], [11.48, 0.54, 8.42], [7.17, 13.71, 0.94]], "Te": [[3.81, 14.56, 4.04], [8.98, 11.55, 5.66], [13.52, 1.17, 7.04], [4.82, 7.07, 13.74], [8.35, 11.75, 9.78], [14.54, 4.49, 8.58], [13.01, 10.31, 4.3], [11.62, 10.07, 12.39], [3.13, 14.83, 11.88], [4.07, 2.93, 13.36], [10.32, 8.67, 8.16], [12.94, 13.11, 15.07], [7.71, 0.35, 2.22], [14.59, 0.25, 12.74], [7.34, 3.66, 0.25], [10.88, 14.16, 11.98], [8.56, 7.99, 4.63], [15.2, 9.04, 14.8], [15.21, 13.82, 3.27], [5.15, 7.94, 9.78], [5.0, 13.89, 15.13], [12.01, 12.03, 8.53], [10.96, 5.92, 10.93], [12.29, 6.83, 14.74], [12.68, 2.74, 3.42], [10.14, 2.32, 9.63], [3.01, 3.06, 9.12], [8.94, 13.01, 14.72], [1.23, 4.93, 15.4], [1.45, 5.92, 11.94], [3.99, 9.52, 0.47], [8.48, 3.36, 4.42], [6.78, 11.86, 2.67], [6.47, 10.64, 12.75], [4.27, 12.66, 6.11], [7.71, 5.74, 7.79], [14.28, 8.57, 9.26], [7.53, 4.53, 11.61], [9.78, 15.01, 6.8], [6.61, 2.49, 7.87], [4.7, 9.96, 5.32], [1.87, 14.97, 7.74], [10.79, 9.88, 1.27], [2.33, 6.06, 4.01], [11.66, 5.4, 6.02], [8.48, 7.78, 14.01], [11.21, 1.65, 15.23], [10.11, 5.91, 2.09], [15.29, 1.46, 0.65], [5.92, 15.25, 8.49], [5.79, 6.28, 2.77], [13.92, 7.06, 2.48], [5.12, 2.86, 5.58], [2.84, 8.67, 6.88], [10.88, 13.4, 3.11], [0.42, 11.9, 6.85], [13.61, 4.13, 12.88], [7.28, 0.51, 12.65], [3.98, 11.65, 9.21], [0.26, 12.48, 10.75], [15.12, 6.25, 4.86], [3.85, 2.35, 2.26], [1.07, 1.74, 5.14], [1.39, 12.56, 15.31], [2.4, 9.9, 12.01], [1.55, 10.07, 3.22]]}}, "density": {"method": "The volume that VASP's r²SCAN+rVV10 gave after the learned potential's quench.", "known_error": "It was about 4% under the measured density in 32 chalcogenide glasses and films.", "g_per_cm3": 5.21}, "thermal_conductivity": {"method": "Calculated by the harmonic theory of Allen and Feldman, in r²SCAN+rVV10 without spin, by our plane-wave PAW DFT code. That relaxed the cell's atoms again at its volume, to 0.003 eV/Å, and found its force constants by perturbation theory, at 300 eV and Γ. They were interpolated to 4×4×4 wavevectors. The long-ranged forces of the Born charges are left out in this cell, where the filled and empty levels at that k-point, which may be a defect's, lie within 0.5 eV, and the levels there are smeared by 0.05 eV. A mode's diffusivity sums its couplings to the others by the heat flux, and we gave that sum's delta function a Gaussian's standard deviation of 0.29 meV, which is four spacings of the lower half of the modes. The modes have Bose–Einstein statistics, and the structure is frozen at every temperature. Anharmonicity, the long free paths of sound waves, any electrons' heat and a film's interfaces are left out.", "known_error": "It usually reads low, and it failed its check on changes. For about 35 chalcogenide glasses and films at room temperature, it gave a median of about 0.75 of the measured value, and 0.6 to 1.15 for eight in ten. Most bulk selenides read about 0.7, as did Ge₂Sb₂Te₅, the best-measured film, while one laboratory's films and two Te-rich glasses mostly read high. It followed the changes among bulk Ge–Ga–Se glasses, but among like tellurides it did worse than assuming none. Other temperatures are unchecked, and many such glasses soften or crystallise below 600 K.", "at_300_k_w_per_m_k": 0.121, "along_x_y_and_z_at_300_k_w_per_m_k": [0.136, 0.112, 0.115], "by_temperature_w_per_m_k": {"100 K": 0.114, "150 K": 0.118, "200 K": 0.12, "250 K": 0.121, "300 K": 0.121, "400 K": 0.121, "500 K": 0.122, "600 K": 0.122}}, "run_times": ["r²SCAN+rVV10 relaxation, perturbation theory and Allen–Feldman sums in our DFT code (103 atoms): 3,495 s on 16 vCPUs (AMD EPYC)."]}